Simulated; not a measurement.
{"formula": "Mg4Ga", "space_group": "Imma", "property": "electric field gradients and quadrupole couplings", "method": {"name": "r²SCAN", "program": "dft", "known_error": "In our tests on 74 crystals, 83 quadrupole couplings of various elements lay typically 10% from the measured ones, and within 25% four times in five, though small ones can be far off."}, "notes": ["The gradients are for atoms at rest. Vzz is the tensor's principal value of largest size. A coupling is the size of eQVzz/h, for the isotope's tabulated quadrupole moment Q (Stone, IAEA, INDC(NDS)-0833, 2021). A site's number counts its element's sites in the structure's order."], "caution": "Some of these results are doubtful; see the notes after them.", "structure": {"cell": {"a": 4.665, "b": 5.919, "c": 15.053}, "sites": [["Mg", "4a", 0, 0, 0], ["Mg", "4e", 0, 0.25, 0.4006], ["Mg", "8h", 0, 0.0023, 0.8053], ["Ga", "4e", 0, 0.25, 0.6123]], "relaxed_in": "r²SCAN", "starting_structure": "a calculated one from the Alexandria database"}, "values": {"sites": {"Mg1": {"Vzz_1e21_V_per_m2": -0.71, "asymmetry": 0.18, "isotope": "25Mg", "quadrupole_coupling_size_MHz": 3.42, "highest_NQR_line_MHz": 1.02}, "Mg2": {"Vzz_1e21_V_per_m2": 0.48, "asymmetry": 0.28, "isotope": "25Mg", "quadrupole_coupling_size_MHz": 2.33, "highest_NQR_line_MHz": 0.687}, "Mg3": {"Vzz_1e21_V_per_m2": -0.19, "asymmetry": 0.95, "isotope": "25Mg", "quadrupole_coupling_size_MHz": 0.906, "highest_NQR_line_MHz": 0.241}, "Ga": {"Vzz_1e21_V_per_m2": 2.01, "asymmetry": 0.23, "Vzz_axis": "along c (towards a neighbouring Mg)", "isotope": "69Ga", "quadrupole_coupling_size_MHz": 8.29, "highest_NQR_line_MHz": 4.18}}}, "ground_state": {"method": "r²SCAN", "program": "dft", "energy_above_hull_meV_per_atom": 109, "magnetic_order": "none"}, "notes_on_the_results": {"notes": ["By Löwdin's projections, Ga's p orbital along the axis of Vzz holds 1.20 electrons, and the two across it 1.24 each on average. These counts move charge from anions to cations, so they compare only between sites with like neighbours, and to about 0.03 electron. In our tests an imbalance of under 0.2 electron followed the gradient poorly.", "At Mg1, Mg2 and Mg3, a coarser mesh of k-points may change the gradient by up to a quarter, or by 0.04 × 10²¹ V/m² where it is small.", "Where the asymmetry is near 1, Vzz's sign and axis say little."]}, "run_times": {"this_property": ["r²SCAN single point with electric field gradients, 2 runs (10 atoms): 7 s (1,125 k-points) and 14 s (1,920 k-points) on 16 vCPUs (AMD EPYC).", "r²SCAN single point (10 atoms, 480 k-points): 44 s on 4 vCPUs (Intel Xeon).", "Together these used 8.5 vCPU-minutes."]}}